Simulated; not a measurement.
{"material": "amorphous Si₅₈Al₄₂ oxynitride with 49% N", "family": "silicate glasses and oxynitrides", "design": {"base": "Si", "second": "Al", "second_percent": 42, "third": null, "third_percent": 0, "fourth": null, "fourth_percent": 0, "nitrogen": 49}, "nominal_atomic_percent": {"Al": 17.23, "N": 28.9, "O": 30.08, "Si": 23.79}, "method": "One cell of this glass, which learned potentials quenched from the melt and DFT then relaxed. One cell's values scatter about the glass's. Springs kept the hot anions from pairing. So fast a quench leaves more disorder than a real glass has, and the composition may really crystallise or unmix. VASP then calculated the cells in r²SCAN+rVV10 at one k-point, without spin. A cell counts as relaxed if no force is over 0.15 eV/Å. A learned potential proposes how the ions follow a strain or a field, and directions in which it slides are pinned. That can leave one cell's modulus a fifth too high. The moduli are Voigt's averages, an upper bound. Neighbours are counted within 1.32 times the cation's usual distance to its three nearest anions, and their means are over the cations. The mean bond length averages each kind of bond's median. The formation energy is from the elements' crystals and molecules, whose runs had their own cutoff and k-meshes, with no correction. The electrons' responses are plain r²SCAN's. The spectrum is of independent electrons on a finer mesh, with the empty bands raised by HSE06's shift. Tauc's line is fitted where α is 30,000 to 200,000 per cm, and no gap is given where it ends well below the cells' lowest transitions. The index is at 633 nm, from ε∞ in a finite field, with that spectrum's dispersion.", "check_against_measurements": {"summary": "Against measurements on dense films and bulk glasses of oxides and oxynitrides, this method's mean error, and its root-mean-square error in a change, were: density 1% low and 5% (45 cases); Young's modulus 18% low and 21% (29 cases); index 1% high and 3% (34 cases); dielectric constant κ 3% low and 37% (76 cases); Tauc gap 13% low and 23% (31 cases, and 1 with no value). Over amorphous materials of all sorts, they were 1% high and 2% for 50 bond lengths, and 1% high and 13% for 53 coordination numbers. No formation energy or thermal conductivity was compared.", "properties": {"density": {"bar": "met", "least_change_taken_as_resolved": "12%"}, "Young's modulus": {"bar": "missed, with an error in a change of 21% (23% among films), against a bar of 11% and 64% for predicting no change", "least_change_taken_as_resolved": "26%"}, "refractive index": {"bar": "missed, with an error in a change of 4.1% among films, against a bar of 3.5% and 19% for predicting no change", "least_change_taken_as_resolved": "7%"}, "dielectric constant κ": {"bar": "missed, with an error in a change of 37% (45% among films), against a bar of 15% and 90% for predicting no change", "least_change_taken_as_resolved": "45%"}, "Tauc gap": {"bar": "missed, with an error in a change of 23%, against a bar of 9% and 39% for predicting no change", "least_change_taken_as_resolved": "26%"}, "mean bond length": {"bar": "missed, with an error in a change of 2.7% among films, against a bar of 2% and 22% for predicting no change", "least_change_taken_as_resolved": "4%"}, "mean coordination number": {"bar": "missed, with an error in a change of 13% (15% among films), against a bar of 10% and 69% for predicting no change", "least_change_taken_as_resolved": "17%"}}}, "atoms_in_the_cell": {"Al": 17, "N": 29, "O": 30, "Si": 24}, "density_g_per_cm3": 2.795, "youngs_modulus_gpa": 149.65, "mean_coordination": 4.0, "mean_bond_length_angstrom": 1.757, "formation_energy_ev_per_atom": -2.041, "static_dielectric_constant": 7.142, "refractive_index": 1.797, "tauc_gap_ev": 4.778, "bulk_modulus_gpa": 112.553, "shear_modulus_gpa": 58.53, "electronic_dielectric_constant": 3.156, "hse06_gap_between_levels_at_gamma_ev": 4.088, "failures": [], "structure_from_the_learned_potential": {"cubic_cell_side_angstrom": 10.636, "positions_angstrom": {"Al": [[5.746, 3.41, 10.301], [0.043, 2.148, 5.738], [0.175, 5.276, 6.165], [7.94, 9.781, 1.758], [5.273, 0.277, 9.997], [4.529, 5.816, 1.119], [7.96, 2.905, 8.707], [0.263, 2.793, 2.102], [0.644, 6.48, 9.345], [6.651, 5.912, 8.441], [4.028, 10.411, 7.353], [6.4, 4.291, 2.337], [10.204, 7.915, 7.294], [8.494, 0.703, 4.011], [1.768, 8.906, 2.318], [3.726, 8.263, 4.568], [7.289, 7.049, 0.762]], "N": [[10.085, 1.226, 1.467], [4.792, 7.801, 0.304], [0.049, 5.225, 10.588], [7.121, 7.608, 9.486], [8.357, 10.075, 0.002], [8.091, 10.531, 5.559], [2.093, 5.114, 8.994], [0.325, 9.048, 1.176], [4.72, 1.398, 6.479], [8.755, 7.69, 6.216], [8.08, 9.79, 7.883], [1.327, 10.452, 3.068], [5.292, 0.082, 1.176], [9.336, 2.259, 4.506], [9.237, 4.934, 5.319], [0.232, 0.11, 9.696], [1.244, 2.728, 8.964], [9.732, 4.177, 2.466], [4.844, 6.519, 8.535], [10.175, 1.275, 7.282], [9.943, 8.157, 9.188], [6.899, 4.266, 9.099], [2.25, 0.321, 7.784], [1.809, 7.988, 9.736], [3.794, 3.832, 7.743], [4.932, 9.582, 8.772], [6.087, 2.817, 1.327], [5.213, 1.92, 9.278], [4.393, 6.55, 5.068]], "O": [[7.332, 4.049, 3.724], [3.135, 9.121, 1.27], [4.713, 8.874, 3.268], [8.898, 2.108, 9.87], [1.55, 3.248, 0.97], [0.609, 9.039, 6.512], [2.275, 7.819, 3.618], [6.347, 5.627, 1.116], [0.076, 6.219, 7.64], [4.363, 4.605, 10.378], [9.247, 9.876, 3.04], [0.463, 6.441, 2.497], [5.732, 1.721, 3.765], [3.211, 9.461, 5.903], [1.22, 2.519, 3.58], [6.741, 8.491, 1.73], [7.426, 0.651, 2.538], [1.277, 0.81, 5.415], [6.144, 8.458, 6.092], [4.342, 3.648, 4.942], [2.872, 6.426, 1.108], [0.889, 6.491, 5.218], [1.094, 3.727, 6.455], [6.837, 5.934, 6.63], [2.46, 5.129, 3.773], [7.601, 1.931, 7.362], [7.106, 6.665, 4.396], [8.845, 6.646, 1.304], [4.766, 5.016, 2.765], [3.441, 1.183, 4.111]], "Si": [[4.001, 5.073, 4.221], [3.011, 7.803, 0.256], [1.706, 10.145, 6.405], [8.373, 8.922, 9.325], [1.442, 6.378, 3.747], [4.595, 2.021, 4.859], [4.763, 2.436, 7.777], [1.173, 3.978, 10.248], [8.56, 0.646, 7.059], [5.987, 1.371, 2.158], [1.878, 1.112, 3.88], [2.034, 3.742, 7.865], [5.357, 8.005, 9.299], [8.915, 3.831, 3.957], [10.038, 5.585, 1.532], [8.234, 6.246, 5.526], [0.83, 1.089, 8.464], [0.49, 9.073, 10.123], [7.725, 9.065, 6.326], [5.016, 9.067, 1.68], [5.948, 6.912, 5.537], [3.842, 5.189, 8.896], [10.558, 10.397, 2.144], [9.504, 0.792, 10.56]]}}, "structure_relaxed_by_dft": {"cubic_cell_side_angstrom": 10.625, "positions_angstrom": {"Al": [[5.735, 3.408, 10.294], [0.05, 2.149, 5.716], [0.181, 5.267, 6.163], [7.924, 9.766, 1.752], [5.222, 0.289, 10.0], [4.525, 5.808, 1.118], [7.95, 2.896, 8.692], [0.26, 2.79, 2.101], [0.634, 6.483, 9.337], [6.643, 5.907, 8.442], [4.035, 10.4, 7.343], [6.394, 4.293, 2.34], [10.193, 7.903, 7.281], [8.47, 0.706, 3.996], [1.76, 8.889, 2.332], [3.731, 8.253, 4.576], [7.277, 7.037, 0.757]], "N": [[10.079, 1.222, 1.472], [4.786, 7.794, 0.311], [0.042, 5.225, 10.578], [7.113, 7.6, 9.477], [8.356, 10.064, 0.001], [8.073, 10.515, 5.54], [2.09, 5.108, 8.983], [0.345, 9.048, 1.174], [4.715, 1.395, 6.47], [8.743, 7.681, 6.208], [8.075, 9.777, 7.866], [1.317, 10.427, 3.095], [5.264, 0.086, 1.189], [9.318, 2.254, 4.494], [9.232, 4.923, 5.315], [0.235, 0.114, 9.685], [1.246, 2.728, 8.951], [9.712, 4.174, 2.459], [4.836, 6.523, 8.525], [10.174, 1.265, 7.259], [9.934, 8.15, 9.174], [6.881, 4.251, 9.076], [2.262, 0.324, 7.782], [1.811, 7.979, 9.719], [3.803, 3.834, 7.73], [4.922, 9.579, 8.771], [6.071, 2.821, 1.333], [5.205, 1.925, 9.27], [4.374, 6.531, 5.082]], "O": [[7.316, 4.047, 3.732], [3.129, 9.108, 1.286], [4.72, 8.85, 3.276], [8.904, 2.113, 9.851], [1.541, 3.251, 0.967], [0.617, 9.024, 6.502], [2.292, 7.798, 3.614], [6.343, 5.614, 1.106], [0.06, 6.201, 7.639], [4.356, 4.602, 10.364], [9.224, 9.861, 3.034], [0.454, 6.442, 2.501], [5.75, 1.709, 3.777], [3.217, 9.454, 5.895], [1.207, 2.514, 3.587], [6.726, 8.48, 1.719], [7.416, 0.651, 2.522], [1.307, 0.823, 5.423], [6.129, 8.448, 6.083], [4.338, 3.638, 4.933], [2.864, 6.404, 1.092], [0.903, 6.481, 5.222], [1.1, 3.719, 6.439], [6.825, 5.92, 6.629], [2.45, 5.109, 3.76], [7.6, 1.939, 7.332], [7.093, 6.655, 4.387], [8.836, 6.658, 1.301], [4.767, 5.03, 2.767], [3.449, 1.185, 4.073]], "Si": [[3.992, 5.061, 4.216], [3.004, 7.794, 0.258], [1.712, 10.137, 6.41], [8.366, 8.916, 9.313], [1.443, 6.369, 3.741], [4.596, 2.01, 4.855], [4.787, 2.446, 7.76], [1.171, 3.983, 10.228], [8.557, 0.646, 7.035], [5.977, 1.376, 2.159], [1.882, 1.109, 3.88], [2.043, 3.735, 7.851], [5.347, 8.005, 9.293], [8.9, 3.824, 3.954], [10.02, 5.582, 1.528], [8.227, 6.235, 5.517], [0.834, 1.089, 8.451], [0.496, 9.067, 10.109], [7.713, 9.054, 6.313], [5.001, 9.057, 1.684], [5.935, 6.896, 5.535], [3.837, 5.19, 8.883], [10.545, 10.381, 2.155], [9.501, 0.793, 10.551]]}}, "run_times": ["melt and quench on the learned potential PET-MAD-S 1.6 (with VASP's single points, to correct its pressure), 6 runs (95 to 100 atoms): 4,828 to 6,425 s each on 4 vCPUs (AMD EPYC).", "r²SCAN+rVV10 relaxation in VASP, 6 runs (95 to 100 atoms): 164 to 657 s each on 16 vCPUs (AMD EPYC, Intel Xeon).", "r²SCAN response to a field in VASP, 4 runs (95 to 100 atoms): 404 to 1,115 s each on 16 vCPUs (AMD EPYC, Intel Xeon).", "r²SCAN+rVV10 force constants in VASP, 4 runs (95 to 100 atoms): 310 to 602 s each on 16 vCPUs (AMD EPYC, Intel Xeon).", "r²SCAN+rVV10 elastic constants in VASP, 5 runs (100 atoms): 462 to 1,228 s each on 16 vCPUs (AMD EPYC, Intel Xeon).", "HSE06 levels in VASP, 4 runs (95 to 100 atoms): 92 to 183 s each on 16 vCPUs (AMD EPYC, Intel Xeon).", "r²SCAN optical spectrum in VASP, 4 runs (95 to 100 atoms): 316 to 726 s each on 16 vCPUs (AMD EPYC, Intel Xeon).", "r²SCAN+rVV10 elastic constants in VASP, with no result: 852 s on 16 vCPUs (AMD EPYC)."]}